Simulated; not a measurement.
{"formula": "Sr10O(PO4)6", "space_group": "P3", "property": "Bader charges", "method": {"name": "r²SCAN, with Bader's analysis of the density", "program": "our DFT code", "known_error": "In our tests on over 100 crystals, our DFT code's and VASP's mean charges of an element differed by 0.01 e in the median, and by about 0.3 e at most, in perchlorates, where our DFT code's match a calculation with all the electrons."}, "notes": ["Sites are numbered by element in the order of the structure's list, and are given only where an element's atoms differ by 0.05 e or more.", "A Bader charge is not an oxidation state: in a salt it's usually smaller, and in an alloy it also counts how the atoms share the space.", "Our own script averages the atoms' charges, and gives any maximum of the density on a bond between two like atoms of a non-metal or metalloid to those atoms.", "The remaining notes are on the crystal's structure and ground state.", "The gap in r²SCAN is typically 20 to 30% too narrow, by our tests."], "values": {"mean_charges_e": {"Sr": 1.67, "P": 3.86, "O": -1.59}, "charges_of_unlike_sites_e": {"O1": -1.51, "O2": -1.6, "O3": -1.59, "O4": -1.6, "O5": -1.6, "O6": -1.59, "O7": -1.6, "O8": -1.6, "O9": -1.6}, "mean_basin_volumes_Å3": {"Sr": 17.2, "P": 2.8, "O": 16.2}}, "structure": {"cell": {"a": 9.744, "c": 7.264}, "sites": [["Sr", "1a", 0, 0, 0], ["Sr", "1a", 0, 0, 0.4913], ["Sr", "1b", "1/3", "2/3", 0.0292], ["Sr", "1b", "1/3", "2/3", 0.5213], ["Sr", "3d", 0.4107, 0.3492, 0.7672], ["Sr", "3d", 0.4299, 0.1086, 0.2547], ["P", "3d", 0.027, 0.3039, 0.7613], ["P", "3d", 0.0727, 0.7083, 0.2644], ["O", "1c", "2/3", "1/3", 0.164], ["O", "3d", 0.038, 0.611, 0.0851], ["O", "3d", 0.0954, 0.8799, 0.7281], ["O", "3d", 0.1448, 0.4837, 0.7727], ["O", "3d", 0.1833, 0.1831, 0.254], ["O", "3d", 0.1952, 0.4496, 0.2867], ["O", "3d", 0.3054, 0.0687, 0.94], ["O", "3d", 0.3649, 0.0951, 0.6074], ["O", "3d", 0.4063, 0.4075, 0.4288]], "relaxed_in": "r²SCAN", "starting_structure": "a calculated one from the Materials Project"}, "ground_state": {"method": "r²SCAN", "program": "our DFT code", "energy_above_hull_meV_per_atom": 14, "magnetic_order": "none"}, "run_times": {"this_property": ["Our DFT code, r²SCAN single point with Bader charges (41 atoms, 80 k-points): 38 s on 16 vCPUs (AMD EPYC)."]}}